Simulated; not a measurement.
{"formula": "RhBi3", "space_group": "Pnma", "property": "orbital make-up of the electronic states", "method": {"name": "r²SCAN+rVV10, with Löwdin's projections of the states", "program": "our DFT code", "known_error": "In our tests on 61 crystals, our DFT code and VASP agreed within 0.05 eV on a centre and 1 point on a share nine times in ten, but another choice of orbitals often changes a share by 10 to 60% of itself, and typically moves a centre by 0.1 eV, or by 0.3 for an early metal's d and 0.7 for a metal's p."}, "notes": ["Our DFT code projects the states on free atoms' orbitals, made orthogonal by Löwdin's method, and our own script averages over energy, so counts and shares are approximate.", "A shell's centre is the mean energy of the middle 80% of its filled states, over all its element's atoms, and its marks are the means around their 10% and 90% points. Its count includes its share of the bonds, so a formally empty shell has one too.", "Energies are from the Fermi level, and states are counted down to −12 eV, or −17 for Bi 6s and Bi 6p. A shell may have gaps between its marks, so its centre is a mean and needn't be a level. Weight in a distant band can pull a mark far out, and the centre too.", "Densities of states are of both spins, and are converged to about 5%, except beside narrow peaks and in dips. Those at the Fermi level are averaged over about 0.1 eV, so beside a steep edge they take in its tail.", "The rest of the states lies in shells that aren't named, such as most elements' outer s, or in no orbital, as between the atoms. Most metals' empty p shells aren't projected on, so their neighbours' counts and shares take in part of that weight.", "These states are calculated without spin–orbit coupling, which would split Bi 6p."], "values": {"filled_shells": {"Rh 4d": {"electrons_per_atom": 8.4, "centre_eV": -2.7, "lower_mark_eV": -4.6, "upper_mark_eV": -1.0}, "Bi 6s": {"electrons_per_atom": 1.9, "centre_eV": -10.96, "lower_mark_eV": -12.6, "upper_mark_eV": -5.9}, "Bi 6p": {"electrons_per_atom": 3.0, "centre_eV": -3.0, "lower_mark_eV": -6.5, "upper_mark_eV": -0.7}}, "states_at_the_fermi_level_per_eV_per_atom": 0.52, "mean_states_per_eV_per_atom_in_ranges_from_the_fermi_level": {"−1.5 to 0 eV": 0.59, "−0.3 to 0 eV": 0.64, "0 to 0.3 eV": 0.43, "0 to 1.5 eV": 0.5}, "shares_at_the_fermi_level_percent": {"Bi 6p": 62, "Rh 4d": 30, "Bi 6s": 5, "the rest": 3}, "states_at_the_fermi_level_per_eV_per_atom_of_its_element": {"Rh 4d": 0.62, "Bi 6s": 0.035, "Bi 6p": 0.44}}, "structure": {"cell": {"a": 8.808, "b": 4.345, "c": 11.266}, "sites": [["Rh", "4c", 0.1045, 0.25, 0.0171], ["Bi", "4c", 0.3126, 0.25, 0.38], ["Bi", "4c", 0.398, 0.25, 0.6747], ["Bi", "4c", 0.4083, 0.25, 0.0829]], "relaxed_in": "r²SCAN+rVV10", "starting_structure": "a calculated one from the Materials Project"}, "ground_state": {"method": "r²SCAN+rVV10", "program": "our DFT code", "energy_above_hull_meV_per_atom": 41, "magnetic_order": "none"}, "notes_on_the_results": {"notes": ["Within 1.5 eV of the Fermi level the density of states, per eV and atom and averaged over about 0.1 eV, is highest (0.86) at the lower end of that range. Within 1.5 eV of the Fermi level it is lowest (0.37) at +0.35 eV.", "The remaining notes are on the crystal's structure and ground state.", "Another structure of this formula, one built by analogy with a form of RhSb₃, in space group Im-3, lies 41 meV per atom below the crystal."]}, "run_times": {"this_property": ["Our DFT code, r²SCAN+rVV10 single point with density of states (16 atoms, 128 k-points, 720-point k-mesh for the density of states): 52 s on 16 vCPUs (AMD EPYC)."]}}